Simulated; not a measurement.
{"fragment": "Co(CH3C(O)CC(CH3)O)(acac)2", "formula": "CoC15H20O6", "abbreviations": {"acac": "acetylacetonate, C5H7O2"}, "face": "CoSi₂(110)", "about": "Part of a network of reactions for the thermal atomic layer deposition of CoSi2 on itself. The slab was cut from the crystal at rev-vdW-DF2's lattice (a = 5.349 Å), and is 7.6 Å thick, with its lowest 60% of atoms held and Co and Si outermost. In rev-vdW-DF2 its surface energy is 16% above that of the lowest face that was tried, (111), at chemical potentials midway between those of the film's equilibria with its two neighbouring solids. In rev-vdW-DF2's tests of this slab with Cl, CO and an adatom, a finer k-mesh than the energies' moved an energy of adsorption by up to 0.03 eV (1.8%), a wider cell (where the site was the same) by 0.02 eV (1.3%), and more held layers by 0.03 eV (1.8%), where the percentages are of those energies' mean size.", "method": "Plane-wave PAW DFT. rev-vdW-DF2 made the structures and vibrations, from starts that learned potentials proposed, and r²SCAN+rVV10, optB88-vdW and RPBE are single points on those structures. optB88-vdW is close kin to rev-vdW-DF2, so their agreement shows little, and RPBE has no dispersion, so it binds large fragments too weakly. A star marks what is adsorbed. Each fragment is alone in its cell on a clean face, where a film that grows is crowded and rough. Energies are electronic, with no zero-point energy unless they say so. The slab is Co40Si80, with its lowest 72 atoms held, in a cell of 1.62 nm² by 27.5 Å, with a dipole correction. Its k-mesh is 2×2 shifted for structures and 2×2 shifted for energies, which are extrapolated from a Gaussian smearing of 0.2 eV. Each energy had a search for lower electronic states. rev-vdW-DF2's also tested for a magnet, and the other methods have spin only where it found one. Free molecules and solids were relaxed in rev-vdW-DF2 too, in cells and meshes of their own, and each method has one cutoff for them and the slab. Atoms count as bonded within 1.22 times the sum of their covalent radii plus 0.1 Å, and hollows of different stacking aren't told apart. Wavenumbers are with the slab held still, so by the reduced mass the stretch of a bond to one of its atoms is too low, by up to about half where that atom is much the lighter.", "search": "The learned potential PET-MAD relaxed 112 starts, which were made by docking it at random sites. It then tried 96 changes to the lowest. Another learned potential relaxed 144 more starts. DFT relaxed 4 of the proposed structures.", "known_errors": ["Against 9 binding energies of H, O and small molecules on Ru, Rh and Ir, derived from measurements, the mean absolute error was 0.33 eV (29% of the mean size) in rev-vdW-DF2, 0.49 (43%) in r²SCAN+rVV10, 0.33 (29%) in optB88-vdW and 0.29 (25%) in RPBE. In rev-vdW-DF2, all of them were too strong. RPBE's error is mostly that of NH₃ and two alkanes, which it binds too weakly or not at all. In rev-vdW-DF2, 7 differences between them of over 0.2 eV (0.61 on average) were 25% off, and 100% had the right sign. So rev-vdW-DF2 missed our pass mark (0.2 eV and 25%, with differences under 50% off and 85% right in sign). Trends between faces are barely tested. No measured case had a halogen, a precursor or a large ligand, or was on Mo or a compound.", "In all 26 whole reactions that were checked against tabulated enthalpies (of metal halides, carbonyls and RuO₄), all four methods put the way from the gaseous precursor to the film too far uphill, by a mean 1.6 to 1.9 eV a molecule (47% to 57% of the mean size). Their spread doesn't show this error, and how it's shared among the steps is unknown.", "A random 75 early fragments were searched again, about three times as hard and from another seed. In rev-vdW-DF2 that found a state over 0.1 eV lower (3% of a mean formation energy) in 6 of them, by at most 0.8 eV. The larger ones among them had had about 50 to 65 starts on PET-MAD, where later ones have 112."], "first_starts_that_became_something_else_on_PET-MAD": {"Co(acac)2* + CH3C(O)CC(CH3)O*": 10, "Co(CH3C(O)CC(CH3)O)(acac)* + acac*": 8, "Co(CH3C(O)CHC(CH3)OCH(C(CH3)(O))C(CH3)O)(CH3C(O)CC(CH3)O)*": 2, "CoO(CH3CCC(CH3)O)(acac)2*": 2, "others": 11}, "formation_energy_eV": {"reaction": "Co(solid) + 15 CH4(g) + 6 H2O(g) → Co(CH3C(O)CC(CH3)O)(acac)2* + 26 H2(g)", "rev-vdW-DF2": 13.23, "r²SCAN+rVV10": 14.2, "optB88-vdW": 12.53, "RPBE": 19.99, "range": "7.46 eV, 50% of their mean size (1.67 eV without RPBE)", "signs": "agree"}, "in_rev-vdW-DF2": {"bonded": "Co to 1 Co and 1 Si; C to 1 Si; O to 1 Si (×3); C to 1 Co (×3); O to 1 Co; C to 1 Co and 1 Si", "bonds_to_the_slab_Å": {"Co1–Si(s)": [2.28], "Co1–Co(s)": [2.62], "C6–Si(s)": [1.94], "O7–Si(s)": [1.75], "C8–Co(s)": [2.16], "C10–Co(s)": [2.15], "O15–Si(s)": [1.78], "O29–Co(s)": [1.98], "O35–Si(s)": [1.74], "C36–Si(s)": [1.95], "C36–Co(s)": [2.17], "C37–Co(s)": [2.27]}, "own_bonds_Å": {"C2–C6": 1.52, "Co1–O7": 2.21, "C6–O7": 1.44, "C6–C8": 1.51, "C8–C10": 1.4, "C10–C11": 1.51, "Co1–O15": 2.04, "C10–O15": 1.43, "C16–C20": 1.51, "Co1–O21": 1.95, "C20–O21": 1.27, "C20–C22": 1.41, "C22–C24": 1.4, "C24–C25": 1.5, "Co1–O29": 1.9, "C24–O29": 1.3, "C30–C34": 1.5, "C34–O35": 1.34, "C34–C36": 1.39, "C36–C37": 1.49, "C37–C38": 1.52, "Co1–O42": 2.11, "C37–O42": 1.28}, "bader_charge_e": -3.54, "bader_charges_e": {"Co1": 0.93, "C2": 0.03, "C6": -0.08, "O7": -1.28, "C8": -0.12, "C10": 0.33, "C11": 0.04, "O15": -1.26, "C16": 0.02, "C20": 0.79, "O21": -1.11, "C22": -0.04, "C24": 0.68, "C25": 0.01, "O29": -1.11, "C30": 0.03, "C34": 0.6, "O35": -1.35, "C36": -0.7, "C37": 0.72, "C38": 0.02, "O42": -1.09}, "work_function_eV": {"clean": 5.1, "with_it": 3.87}, "d_band_centre_of_the_bonded_atoms_when_clean_eV": -1.15, "moment_of_the_cell_μB": 1.25, "largest_move_of_a_slab_atom_Å": 0.38, "poses_and_their_eV_above_it_on_the_structures_mesh": [["Co to 1 Co and 1 Si; C to 1 Si; O to 1 Si (×3); C to 1 Co (×3); O to 1 Co; C to 1 Co and 1 Si", 0.0], ["Co to 1 Co and 1 Si; C to 1 Si; O to 1 Si (×3); C to 1 Co (×3); O to 1 Co; C to 1 Co and 1 Si", 0.03], ["Co to 1 Co and 1 Si; C to 1 Si; O to 1 Si (×2); C to 1 Co (×3); O to 1 Co; O to 2 Si", 0.09]], "structure_Å": "Co1 0.00 0.00 1.88; C2 0.72 4.08 2.68; H3 1.76 4.29 2.36; H4 0.21 5.04 2.84; H5 0.76 3.53 3.64; C6 0.01 3.24 1.64; O7 0.74 2.03 1.40; C8 -1.45 3.05 1.95; H9 -1.84 3.87 2.56; C10 -2.31 1.94 1.95; C11 -3.42 1.85 2.96; H12 -4.23 1.19 2.61; H13 -3.01 1.44 3.89; H14 -3.85 2.85 3.16; O15 -1.89 0.65 1.48; C16 0.04 0.96 5.99; H17 -0.24 2.02 5.94; H18 0.81 0.82 6.76; H19 -0.86 0.39 6.26; C20 0.51 0.51 4.62; O21 -0.35 0.62 3.69; C22 1.83 0.03 4.48; H23 2.44 -0.02 5.38; C24 2.45 -0.37 3.29; C25 3.88 -0.80 3.28; H26 4.26 -0.96 4.30; H27 4.51 -0.05 2.78; H28 3.99 -1.73 2.70; O29 1.84 -0.38 2.14; C30 -3.07 -1.90 3.45; H31 -3.08 -0.80 3.39; H32 -2.19 -2.18 4.03; H33 -3.99 -2.22 3.95; C34 -3.07 -2.46 2.05; O35 -4.30 -2.42 1.54; C36 -1.98 -3.09 1.45; C37 -0.72 -3.06 2.23; C38 -0.25 -4.28 3.00; H39 -0.71 -5.21 2.64; H40 -0.53 -4.12 4.06; H41 0.85 -4.38 2.95; O42 -0.26 -1.94 2.65; Co(s) 1.95 -0.31 0.16; Si(s) -0.23 -1.03 -0.15; Si(s) -0.38 3.98 -0.11; Si(s) 1.81 2.03 0.01; Co(s) -2.59 3.04 0.12; Si(s) -2.67 0.66 -0.12; Si(s) -4.91 -2.54 -0.08; Co(s) -0.38 -3.29 0.00; Si(s) -2.47 -4.23 -0.05"}, "doubts": ["Some of these results are doubtful; see the notes after them."], "notes_on_the_results": {"doubts": ["In DFT 1 of its 4 starts didn't stay whole, and the lowest of those became Co(acac)2* + CH3C(O)CC(CH3)O*, so this minimum may be a high and short-lived one, whose energy is no guide to how strongly the face binds it."]}, "run_times": ["a search for a fragment's poses with the learned potential PET-MAD (162 atoms): 3,479 s on 16 vCPUs (AMD EPYC).", "relaxations with a learned potential, and not DFT (162 atoms): 48 s on one shared H100.", "rev-vdW-DF2 relaxation of a slab, 5 runs (120 to 162 atoms): 55 to 1,464 s each on 16 vCPUs (AMD EPYC, Intel Xeon).", "rev-vdW-DF2 single point on a slab, with a search for lower electronic states, 4 runs (120 to 162 atoms): 70 to 1,406 s each on 16 vCPUs (AMD EPYC, Intel Xeon).", "r²SCAN+rVV10 single point on a slab, with a search for lower electronic states, 2 runs (120 to 162 atoms): 239 to 2,908 s each on 16 vCPUs (AMD EPYC, Intel Xeon).", "optB88-vdW single point on a slab, with a search for lower electronic states, 2 runs (120 to 162 atoms): 33 to 1,980 s each on 16 vCPUs (AMD EPYC, Intel Xeon).", "RPBE single point on a slab, with a search for lower electronic states, 2 runs (120 to 162 atoms): 49 to 676 s each on 16 vCPUs (AMD EPYC, Intel Xeon).", "rev-vdW-DF2 force constants of an adsorbate by finite differences in the DFT code, 7 runs (162 atoms): 1,634 to 3,638 s each on 16 vCPUs (AMD EPYC, Intel Xeon)."]}